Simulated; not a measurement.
{"formula": "La6Ge2VS14", "space_group": "P3", "property": "electric field gradients and quadrupole couplings", "method": {"name": "r²SCAN", "program": "dft", "known_error": "In our tests on 74 crystals, none a known magnet or with a U, 83 quadrupole couplings lay typically 10% from the measured ones, but small ones can be far off, and in four salts with nearly degenerate d orbitals Fe's Mössbauer splittings were mostly 1.6 to 3 times too large."}, "notes": ["The gradients are for atoms at rest. Vzz is the tensor's principal value of largest size. A coupling is the size of eQVzz/h, for the isotope's tabulated quadrupole moment Q (Stone, IAEA, INDC(NDS)-0833, 2021). A site's number counts its element's sites in the structure's order.", "The gradients are those of the magnetic state, whose order, uneven filling of the orbitals or slight distortion can give a site a gradient or an asymmetry that the structure's symmetry forbids. Where it makes a site's atoms differ, the largest is given. An NQR line leaves out the hyperfine field of that order, which would split it.", "The remaining notes are on the crystal's structure and ground state.", "r²SCAN can choose the wrong magnetic order, or give one to a crystal that really has none."], "caution": "Some of these results are doubtful; see the notes after them.", "values": {"sites": {"La1": {"Vzz_1e21_V_per_m2": 8.31, "asymmetry": 0.9, "isotope": "139La", "quadrupole_coupling_size_MHz": 41.4, "highest_NQR_line_MHz": 8.09}, "La2": {"Vzz_1e21_V_per_m2": -10.3, "asymmetry": 0.9, "isotope": "139La", "quadrupole_coupling_size_MHz": 51.4, "highest_NQR_line_MHz": 10.1}, "Ge1": {"Vzz_1e21_V_per_m2": -2.7, "asymmetry": 0.0, "isotope": "73Ge", "quadrupole_coupling_size_MHz": 12.8, "highest_NQR_line_MHz": 2.13}, "Ge2": {"Vzz_1e21_V_per_m2": -2.17, "asymmetry": 0.0, "isotope": "73Ge", "quadrupole_coupling_size_MHz": 10.3, "highest_NQR_line_MHz": 1.72}, "V": {"Vzz_1e21_V_per_m2": 0.061, "asymmetry": 0.01, "Vzz_axis": "along c", "isotope": "51V", "quadrupole_coupling_size_MHz": 0.077, "highest_NQR_line_MHz": 0.016}, "S1": {"Vzz_1e21_V_per_m2": 13.7, "asymmetry": 0.0, "isotope": "33S", "quadrupole_coupling_size_MHz": 23.0, "highest_NQR_line_MHz": 11.5}, "S2": {"Vzz_1e21_V_per_m2": 13.4, "asymmetry": 0.0, "isotope": "33S", "quadrupole_coupling_size_MHz": 22.5, "highest_NQR_line_MHz": 11.2}, "S3": {"Vzz_1e21_V_per_m2": 13.7, "asymmetry": 0.09, "isotope": "33S", "quadrupole_coupling_size_MHz": 22.9, "highest_NQR_line_MHz": 11.5}, "S4": {"Vzz_1e21_V_per_m2": 13.7, "asymmetry": 0.08, "isotope": "33S", "quadrupole_coupling_size_MHz": 23.0, "highest_NQR_line_MHz": 11.5}, "S5": {"Vzz_1e21_V_per_m2": 2.84, "asymmetry": 0.47, "isotope": "33S", "quadrupole_coupling_size_MHz": 4.76, "highest_NQR_line_MHz": 2.47}, "S6": {"Vzz_1e21_V_per_m2": 3.11, "asymmetry": 0.35, "isotope": "33S", "quadrupole_coupling_size_MHz": 5.22, "highest_NQR_line_MHz": 2.67}}}, "structure": {"cell": {"a": 10.37, "c": 5.846}, "sites": [["La", "3d", 0.0219, 0.4592, 0], ["La", "3d", 0.3102, 0.2082, 0.5031], ["Ge", "1a", 0, 0, 0.9219], ["Ge", "1b", "1/3", "2/3", 0.4142], ["V", "1c", "2/3", "1/3", 0.2688], ["S", "1a", 0, 0, 0.2942], ["S", "1b", "1/3", "2/3", 0.7869], ["S", "3d", 0.0789, 0.2251, 0.7738], ["S", "3d", 0.1887, 0.7475, 0.2675], ["S", "3d", 0.4269, 0.2474, 0.0332], ["S", "3d", 0.5096, 0.0936, 0.5003]], "relaxed_in": "r²SCAN", "starting_structure": "a guess, made by putting other elements into another crystal's structure, and relaxing or resizing it with learned potentials"}, "ground_state": {"method": "r²SCAN", "program": "dft", "energy_above_hull_meV_per_atom": 0, "magnetic_order": "antiferromagnetic"}, "notes_on_the_results": {"notes": ["By Löwdin's projections, V's d orbitals hold 3.72 electrons, and dxy + dx²−y² − (dxz + dyz)/2 − dz² is −0.02, with z along the axis of Vzz. These counts move charge from anions to cations, so they compare only between sites with like neighbours, and to about 0.03 electron. A positive imbalance makes Vzz more positive, but uneven p orbitals, which aren't counted, often outweigh it.", "Where the asymmetry is near 1, Vzz's sign and axis say little.", "The remaining notes are on the crystal's structure and ground state.", "Without a U, the gap in r²SCAN of a compound with moments on an open d shell can be several times too narrow."]}, "run_times": {"this_property": ["r²SCAN single point with electric field gradients (46 atoms, 64 k-points, spin-polarised): 6.6 min on 16 vCPUs (AMD EPYC).", "r²SCAN single point (46 atoms, 64 k-points, spin-polarised): 10 min on 16 vCPUs (AMD EPYC).", "Together these used 4.5 vCPU-hours."]}}